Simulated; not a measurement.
{"formula": "Sr2MgSn6", "space_group": "P-3m1", "property": "Bader charges", "method": {"name": "r²SCAN, with Bader's analysis of the density", "program": "our DFT code", "known_error": "In our tests on over 100 crystals, our DFT code's and VASP's mean charges of an element differed by 0.01 e in the median, and by about 0.3 e at most, in perchlorates, where our DFT code's match a calculation with all the electrons."}, "notes": ["A Bader charge is not an oxidation state: in a salt it's usually smaller, and in an alloy it also counts how the atoms share the space.", "Our own script averages the atoms' charges, and gives any maximum of the density on a bond between two like atoms of a non-metal or metalloid to those atoms.", "Electrons between the atoms, as in an electride, count as an atom's unless the density has a maximum there.", "The values leave out spin–orbit coupling.", "The remaining notes are on the crystal's structure and ground state.", "r²SCAN puts grey tin, the reference for Sn, about 0.1 eV per atom too far below white tin, the metal (against the real difference in Mehl et al., arXiv:2010.07168). So a metal's formation energy can be about 0.1 eV too high for each Sn atom, as our fit to measured intermetallics also finds, with a wide scatter. That changes its energy above the hull only where elemental Sn is a competing phase."], "structure": {"cell": {"a": 6.968, "c": 6.199}, "sites": [["Sr", "2d", "1/3", "2/3", 0.1636], ["Mg", "1a", 0, 0, 0], ["Sn", "6i", 0.1828, 0.8172, 0.6675]], "relaxed_in": "r²SCAN", "starting_structure": "a calculated one from the Alexandria database"}, "values": {"mean_charges_e": {"Sr": 1.38, "Mg": 1.46, "Sn": -0.7}, "mean_basin_volumes_Å3": {"Sr": 21.2, "Mg": 8.2, "Sn": 35.0}}, "ground_state": {"method": "r²SCAN", "program": "our DFT code", "energy_above_hull_meV_per_atom": 54, "magnetic_order": "none"}, "run_times": {"this_property": ["Our DFT code, r²SCAN single point with Bader charges (9 atoms, 384 k-points): 24 s on 4 vCPUs (AMD EPYC)."]}}